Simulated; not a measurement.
{"formula": "CsCuMn2I8", "space_group": "P-3", "property": "magnetic ground state among collinear orders", "method": {"name": "r²SCAN+U+rVV10 (U = 1.7 eV on Mn)", "program": "dft", "known_error": "On oxides and halides with a U in our tests, it told rightly whether a magnet has a net moment or is an antiferromagnet in 158 of 184, missed measured ordered moments by 0.3 μB on average, and gave an order to 10 of 11 that really have none. Its competing phases and elements may have used any of our builds. Put on one zero, their energies agreed within 0.13 meV per atom in nine of ten, but about one magnetic run in fifty ended in another state."}, "notes": ["The moments are spins alone, and a site's is that within a sphere whose radius is about 0.4 of its atom's shortest bond.", "A label such as I1 counts that element's sites, in the structure's order.", "The values with spin–orbit coupling rest on a further run, with no atom moved and the spins started along c. All the others leave it out.", "The polarisation is averaged over about 0.1 eV.", "r²SCAN binds monovalent Cu in halides too weakly against divalent Cu and the metal, by 0.3 to 0.5 eV for each Cu atom in our tests against measurement. So it makes the real CuCl, CuBr and CuI unstable, and halides with less Cu too stable."], "caution": "Some of these results are doubtful; see the notes after them.", "values": {"magnetic_order": "ferrimagnetic", "kind_of_order_is_decided_in_this_method": true, "net_moment_μB_per_formula_unit": 8.0, "magnetisation_T": 0.21, "site_moments_μB": {"Cu": -0.41, "Mn": 4.42, "I1": -0.05, "I2": -0.11}, "spin_polarisation_at_fermi_level_percent": 100, "whole_band_gap_of_the_insulating_spin_eV": 3.05, "with_spin_orbit": {"sizes_of_spin_moments_μB": {"Cu": 0.38, "Mn": 4.42}, "net_spin_moment_μB_per_formula_unit": 8.16}, "without_it_on_the_same_k_points": {"sizes_of_spin_moments_μB": {"Cu": 0.41, "Mn": 4.42}, "net_spin_moment_μB_per_formula_unit": 8.0}, "list_of_orders": [{"order": "parallel spins on Mn with Cu opposed", "energy_meV_per_magnetic_atom": 0}, {"order": "spins opposed in none of the Mn–Mn pairs at 6.22 Å, all at 6.73 Å and none at 7.17 Å", "energy_meV_per_magnetic_atom": 19.5}, {"order": "spins opposed in 2/3 of the Mn–Mn pairs at 6.22 Å, 2/3 at 6.73 Å and 1/3 at 7.17 Å", "energy_meV_per_magnetic_atom": 60}, {"order": "spins opposed in 2/3 of the Mn–Mn pairs at 6.22 Å, 2/3 at 6.73 Å and 2/3 at 7.17 Å", "energy_meV_per_magnetic_atom": 72}, {"order": "spins opposed in all of the Mn–Mn pairs at 6.22 Å, none at 6.73 Å and none at 7.17 Å", "energy_meV_per_magnetic_atom": 81}]}, "structure": {"cell": {"a": 7.172, "c": 9.952}, "sites": [["Cs", "1a", 0, 0, 0], ["Cu", "1b", 0, 0, 0.5], ["Mn", "2d", "1/3", "2/3", 0.2666], ["I", "2d", "1/3", "2/3", -0.0009], ["I", "6g", -0.0266, 0.298, 0.3372]], "relaxed_in": "r²SCAN+U+rVV10 (U = 1.7 eV on Mn)", "starting_structure": "a calculated one from the Alexandria database"}, "ground_state": {"method": "r²SCAN+U+rVV10", "program": "dft", "energy_above_hull_meV_per_atom": 96}, "notes_on_the_results": {"notes": ["By their coarse meshes of k-points, the list's energies can be several meV off.", "This is the lowest state found from 14 collinear starts. The list's distances and energies, per Mn, are from rougher runs with fewer k-points, on the structure relaxed from parallel spins. With the two compared states relaxed and with the full k-points, the best other state whose large spins aren't parallel lies 19.7 meV per Mn higher. The list leaves out further states, from +81 up.", "The Mn ions lie on a symmetry axis and, by a rough count from the net moment, may have their d level partly filled. Uniform strains that split it led to no clearly lower state, but no run started from a Jahn–Teller distortion that alternates from ion to ion. So r²SCAN+U+rVV10 could have missed a gap that needs such a distortion, or an order of the orbitals or charges.", "The electrons with a U may settle in several states, and this is the lowest that a search found in this cell.", "It is a half-metal, with its gap in the minority spin.", "The crystal comes out as a metal with its U, which suits insulators: a U favours moments, and an order of charges or orbitals that would open a gap can be missed."]}}